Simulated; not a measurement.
{"formula": "BaUO4", "space_group": "Pbcm", "property": "band gap", "method": {"name": "HSE06, without phonons or spin–orbit coupling, but for the values that name the coupling", "program": "dft", "known_error": "In our three tests on gaps that end in an empty f level, HSE06 without spin–orbit coupling lay 0 to 1.1 eV above the measured optical gap."}, "notes": ["The change that spin–orbit coupling makes to the gap is from HSE06 made self-consistent with it.", "Coordinates of k are in the reciprocal axes of the conventional cell."], "structure": {"cell": {"a": 5.795, "b": 8.146, "c": 8.249}, "sites": [["Ba", "4d", 0.4798, 0.1963, 0.25], ["U", "4a", 0, 0, 0], ["O", "4c", 0.1497, 0.25, 0], ["O", "4d", 0.1205, 0.527, 0.25], ["O", "8e", 0.2944, 0.5756, 0.5697]], "relaxed_in": "r²SCAN", "starting_structure": "a calculated one from the Materials Project"}, "values": {"band_gap_eV": 4.04, "gap_type": "direct", "valence_top_at": "zone-boundary point k = (0.5, 0, 0)", "conduction_bottom_at": "zone-boundary point k = (0.5, 0, 0)", "least_direct_gap_eV": 4.04, "band_gap_with_spin_orbit_eV": 3.47, "least_direct_gap_with_spin_orbit_eV": 3.47}, "ground_state": {"method": "r²SCAN", "program": "dft", "energy_above_hull_meV_per_atom": 0, "band_gap_eV": 2.37, "band_gap_with_spin_orbit_eV": 1.87, "magnetic_order": "none"}, "run_times": {"this_property": ["HSE06 single point with band energies, 2 runs (24 atoms): 76 s (12 k-points, bands at 1 k-point) and 5.5 min (36 k-points, bands at 7 k-points) on 16 vCPUs (AMD EPYC).", "HSE06+SOC single point with band energies (24 atoms, 12 k-points, bands at 1 k-point): 5.9 min on 32 vCPUs (AMD EPYC).", "Together these used 4.9 vCPU-hours."]}}